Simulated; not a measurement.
{"formula": "Bi3ScS6", "space_group": "R-3", "property": "electronic permittivity and Born charges", "method": {"name": "HSE06 perturbation theory, with the ions held, on the structure from r²SCAN+rVV10", "program": "dft", "known_error": "In our tests of HSE06 on 19 crystals without moments, the electronic permittivity was typically 2% from the measured one, and at worst 35% too low."}, "notes": ["Those differ slightly, which adds to the error of any difference between the runs, and can by itself fail a check.", "The indices and the reflectance, at normal incidence, hold well below the gap and above the vibrations, and the polarisability is by Clausius and Mossotti's relation. A single permittivity is a mean over directions, and the single index and the reflectance follow from the mean electronic permittivity. The principal indices are listed lowest first, and the birefringence is their spread.", "Tensors have x along a and y in the plane of a and b, and a Born tensor is that of the atom at its site's listed position, with a row for each direction of the field. An element's sites are numbered in the structure's order.", "The structure's stability wasn't tested in HSE06.", "The values leave out spin–orbit coupling.", "The remaining notes are on the crystal's structure and ground state.", "Without spin–orbit coupling, the gap in r²SCAN+rVV10 of a compound of Pb, Bi or Po can be far wider than the real one, as it is in PbTe and Bi₂Te₃.", "With spin–orbit coupling a gap in r²SCAN+rVV10 is usually too narrow, so it needn't be nearer the real one than the gap without."], "caution": "Some of these results are doubtful; see the notes after them.", "values": {"electronic_permittivity": 8.96, "refractive_index": 2.99, "principal_refractive_indices": [2.877, 3.051, 3.051], "birefringence": 0.174, "reflectance_below_the_gap": 0.249, "electronic_polarisability_Å3_per_formula_unit": 45.2, "electronic_permittivity_tensor": [[9.31, 0, 0], [0, 9.31, 0], [0, 0, 8.28]], "born_charges_e": [{"site": "Bi", "mean": 4.96, "tensor": [[5.63, 0.07, 0.08], [0.16, 4.81, 1.08], [0.31, -0.76, 4.44]]}, {"site": "Sc1", "mean": 3.83, "tensor": [[3.13, -0.15, 0], [0.15, 3.13, 0], [0, 0, 5.24]]}, {"site": "Sc2", "mean": 4.47, "tensor": [[5.33, 0.78, 0], [-0.78, 5.33, 0], [0, 0, 2.74]]}, {"site": "S1", "mean": -3.09, "tensor": [[-2.27, -0.29, 0], [-0.4, -2.92, 0.41], [0.33, 0.8, -4.08]]}, {"site": "S2", "mean": -3.25, "tensor": [[-4.34, -0.37, -0.45], [-0.14, -3.73, 0.58], [-0.42, 0.4, -1.69]]}]}, "structure": {"cell": {"a": 11.742, "c": 13.084}, "sites": [["Bi", "18f", 0.0562, 0.2656, 0.1986], ["Sc", "3a", 0, 0, 0], ["Sc", "3b", 0, 0, 0.5], ["S", "18f", 0.0297, 0.1985, 0.3957], ["S", "18f", 0.0323, 0.1896, 0.8828]], "relaxed_in": "r²SCAN+rVV10", "starting_structure": "a calculated one from the Alexandria database"}, "ground_state": {"method": "r²SCAN+rVV10", "program": "dft", "energy_above_hull_meV_per_atom": 62, "magnetic_order": "none"}, "notes_on_the_results": {"notes": ["The field's k-mesh was a little too coarse. So HSE06's response is corrected by two thirds of the change that r²SCAN shows from that mesh to a converged one, since HSE06's electronic permittivity changed by about that share in our tests. Uncorrected, the mean electronic permittivity is 8.86."]}, "run_times": {"this_property": ["HSE06 single point (20 atoms, 3×3×3 k-mesh): 39 s on 16 vCPUs (AMD EPYC).", "HSE06 DFPT permittivity and Born charges with their ground state (20 atoms, 3×3×3 k-mesh): 29 min on 32 vCPUs (AMD EPYC).", "r²SCAN DFPT permittivity and Born charges with their ground state (20 atoms, 3×3×3 k-mesh): 2.1 min on 16 vCPUs (AMD EPYC).", "r²SCAN DFPT permittivity and Born charges with their ground state (20 atoms, 32 k-points, further k-points of its own for the field's response): 47 s on 16 vCPUs (AMD EPYC).", "Together these used 16 vCPU-hours."]}}